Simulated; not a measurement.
{"formula": "KPr(SeO4)2", "space_group": "P2_1/c", "property": "orbital make-up of the electronic states", "method": {"name": "r²SCAN, with Löwdin's projections of the states", "program": "our DFT code", "known_error": "In our tests on 61 crystals, our DFT code and VASP agreed within 0.05 eV on a centre and 1 point on a share nine times in ten, but another choice of orbitals often changes a share by 10 to 60% of itself, and typically moves a centre by 0.1 eV, or by 0.3 for an early metal's d and 0.7 for a metal's p."}, "notes": ["Our DFT code projects the states on free atoms' orbitals, made orthogonal by Löwdin's method, and our own script averages over energy, so counts and shares are approximate.", "A shell's centre is the mean energy of the middle 80% of its filled states, over all its element's atoms, and its marks are the means around their 10% and 90% points. Its count includes its share of the bonds, so a formally empty shell has one too.", "What a shell has below the lowest energy that is counted, as in the 2s bands of N, O and F, is left out, so its count can be short.", "Energies are from the valence-band top, and states are counted down to −12 eV, or −17 for K 3p. A shell may have gaps between its marks, so its centre is a mean and needn't be a level. Weight in a distant band can pull a mark far out, and the centre too.", "The shares of the highest filled and the lowest empty state are means over any states that are degenerate with them. Those within 0.3 eV can differ, since a flatter band nearby can outweigh that state.", "The d shell of Pr is wide enough to take in part of the neighbours' states, so its weight in the filled states can be too high.", "These states are calculated without spin–orbit coupling, which would split Se 4p.", "The remaining notes are on the crystal's structure and ground state.", "Pr is calculated as trivalent, with its 4f electrons held in the core, so their moment and levels are left out. Its PAW file is pslibrary's, regenerated with an added f projector that was set by agreement with VASP.", "Pr's filled 4f level can really lie above the anions' bands, and narrow the gap greatly.", "The gap in r²SCAN is usually too narrow, unless a real 4f level lies inside it."], "caution": "Some of these results are doubtful; see the notes after them.", "structure": {"cell": {"a": 8.755, "b": 7.396, "c": 11.131, "beta": 91.66}, "sites": [["K", "4e", 0.066, 0.1439, 0.3414], ["Pr", "4e", 0.4421, 0.6662, 0.652], ["Se", "4e", 0.2162, 0.6581, 0.4102], ["Se", "4e", 0.3075, 0.1636, 0.6078], ["O", "4e", 0.0871, 0.5166, 0.3646], ["O", "4e", 0.1238, 0.1465, 0.6027], ["O", "4e", 0.1916, 0.7463, 0.0423], ["O", "4e", 0.2468, 0.6839, 0.8088], ["O", "4e", 0.3608, 0.1601, 0.1937], ["O", "4e", 0.3813, 0.5521, 0.443], ["O", "4e", 0.3749, 0.168, 0.4721], ["O", "4e", 0.3969, 0.5001, 0.1859]], "relaxed_in": "r²SCAN", "starting_structure": "a measured one from the Crystallography Open Database"}, "values": {"filled_shells": {"K 3p": {"electrons_per_atom": 6.0, "centre_eV": -10.24, "lower_mark_eV": -10.3, "upper_mark_eV": -10.1}, "Pr 5d": {"electrons_per_atom": 1.1, "centre_eV": -3.02, "lower_mark_eV": -6.5, "upper_mark_eV": -0.8}, "Se 4p": {"electrons_per_atom": 1.4, "centre_eV": -5.09, "lower_mark_eV": -5.7, "upper_mark_eV": -3.7}, "O 2p": {"electrons_per_atom": 4.9, "centre_eV": -1.99, "lower_mark_eV": -5.5, "upper_mark_eV": -0.3}}, "shares_within_0.3_eV_of_the_valence_band_top_percent": {"O 2p": 98, "Pr 5d": 1, "the rest": 1}, "shares_within_0.3_eV_of_the_conduction_band_bottom_percent": {"O 2p": 34, "Pr 5d": 5, "the rest": 60}, "shares_of_the_highest_filled_state_percent": {"O 2p": 99, "the rest": 1}, "shares_of_the_lowest_empty_state_percent": {"O 2p": 31, "Pr 5d": 3, "the rest": 65}}, "ground_state": {"method": "r²SCAN", "program": "our DFT code", "energy_above_hull_meV_per_atom": 0, "magnetic_order_without_4f_moments": "none"}, "notes_on_the_results": {"notes": ["The highest energy at which K 3p holds most of the states is −10.14 eV, and the next band begins 0.50 eV above that.", "The rest of the states lies in shells that aren't named, such as most elements' outer s, or in no orbital, as between the atoms. At the conduction-band bottom it is so large that the named shells are a poor description. Most metals' empty p shells aren't projected on, so their neighbours' counts and shares take in part of that weight."]}, "run_times": {"this_property": ["Our DFT code, r²SCAN single point with density of states (48 atoms, 36 k-points, 280-point k-mesh for the density of states): 4.3 min on 16 vCPUs (AMD EPYC)."]}}